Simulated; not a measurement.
{"formula": "MnPd7As2", "space_group": "I4/mmm", "property": "optical response and colour of a metal", "method": {"name": "r²SCAN", "program": "dft", "known_error": "In our tests on 21 metals, its reflectance near 633 nm missed the measured one by 4 percentage points in the median, but by 19 to 28 in copper, TiN and AuAl₂, and in an earlier test by 38 in VN."}, "notes": ["The spectrum is that of independent particles, without local fields or spin–orbit coupling. The free electrons' damping isn't calculated, but taken as 0.1 eV. The transitions between bands are smeared by 0.1 eV, and their lifetimes, which would smooth peaks and dips, are left out.", "A reflectance is a flat surface's at normal incidence, and the colour is that of its mirror reflection in daylight. They and ε are means over polarisations. The film is free-standing and has that mean ε, and the sunlight is AM1.5G. The sphere is far smaller than the wavelength, and a value for a range is a mean over photon energy.", "These are the figures of the magnetic order that is given, and can change much with that order. The plasma energy and colour can be far off if the moments are false.", "The lowest plasmon is taken as the first energy at which ε₁ rises through zero with an ε₂ under 2, or under 5 if that zero is sharp.", "The remaining notes are on the crystal's structure and ground state.", "r²SCAN can give a metal moments that are too large, or that the real one lacks, and can choose the wrong order."], "structure": {"cell": {"a": 3.989, "c": 20.085}, "sites": [["Mn", "2a", 0, 0, 0], ["Pd", "2b", 0, 0, 0.5], ["Pd", "4d", 0, 0.5, 0.25], ["Pd", "8g", 0, 0.5, 0.0971], ["As", "4e", 0, 0, 0.3301]], "relaxed_in": "r²SCAN", "starting_structure": "a calculated one from the Alexandria database"}, "values": {"unscreened_plasma_energy_of_free_electrons_eV": 4.58, "least_unscreened_plasma_energy_over_polarisations_eV": 4.3, "polarisation_of_plasmon_and_onset": "along c", "lowest_plasmon_eV": null, "interband_onset_eV": null, "reflectance_percent": {"450 nm": 54, "550 nm": 55, "633 nm": 59, "650 nm": 59}, "permittivity_at_633_nm": {"ε1": -4.1, "ε2": 21}, "interband_ε2": {"0.5 eV": 69, "0.75 eV": 33, "1 eV": 26, "1.25 eV": 25, "1.5 eV": 24, "2 eV": 20, "3 eV": 12, "5 eV": 5.7}, "plasmonic_quality_−ε1/ε2_at_633_nm": 0.19, "colour_CIELAB": {"L*": 79, "a*": 3, "b*": 2, "C*": 3}, "sunlight_absorbed_by_an_opaque_piece_percent": 40, "daylight_through_a_10_nm_film_percent": 25, "width_of_hyperbolic_range_eV": 0.0, "absorption_of_a_small_sphere_in_water_um2_per_um3": {"400 to 700 nm": 17, "700 to 1350 nm": 5.5}, "mean_interband_ε2_from_800_to_2500_nm": 31}, "ground_state": {"method": "r²SCAN", "program": "dft", "energy_above_hull_meV_per_atom": 19, "magnetic_order": "ferromagnetic"}, "notes_on_the_results": {"notes": ["The free electrons' plasma energy is 4.58 eV (4.3 across c and 5.1 along c). The plasmon is given for light polarised along c, where the crystal conducts best. That polarisation's ε₁ first rises through zero at 1.52 eV, but with an ε₂ of 20 that is too damped to count as a plasmon. That polarisation has no plasmon up to 24 eV.", "For light polarised along c, the ε₂ of the transitions between bands is already over 1 at 0.3 eV, the lowest energy that is looked at, so no onset is given.", "At 633 nm, depending on the polarisation, it reflects 58% across c and 60% along c, a contrast of 2 points.", "The absorption of a small sphere of it in water has no strong, clear peak between 0.5 and 5 eV, but rises to 86 μm² per μm³ by 5 eV. The sphere's plasmon needs ε₁ near −3.5 and a small ε₂.", "From 7.39 eV to 8 eV, the highest that is looked at, ε₁ is negative for one polarisation and positive for another, and that is the widest of several such stretches. But to count as hyperbolic it has to be larger in size than ε₂ in both, and no such range is 0.05 eV wide. Within that stretch it comes nearest at 7.42 eV, where ε is 0.10 + 3.9i across c and −0.14 + 4.5i along c."]}, "run_times": {"this_property": ["r²SCAN single point with independent-particle optics (10 atoms, 784 k-points, 392-point k-mesh for the optics, 179 bands, k·p interpolation between the k-points, spin-polarised): 80 s on 16 vCPUs (AMD EPYC)."]}}